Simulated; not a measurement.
{"formula": "La5Pd5Au2", "space_group": "C2/m", "property": "Mössbauer parameters", "of": {"nucleus": "197Au"}, "method": {"name": "r²SCAN", "program": "dft", "known_error": "Those of linear gold(I) were 11 to 38% too small, and those of square-planar gold(III) up to 1.9 mm/s off, most of all where the measured one is near zero."}, "notes": ["Spin–orbit coupling is left out, which can move the gradients at and beside Au. In our tests it moved some heavy elements' by next to nothing, and Bi's in Bi₂Se₃ by over half.", "The line was fitted to shifts from −1.47 to +2.45 mm/s, so one outside that range may be further off."], "values": {"sites": {"Au": {"isomer_shift_mm_per_s": null, "quadrupole_splitting_mm_per_s": 3.56, "Vzz_1e21_V_per_m2": 31.6, "asymmetry": 0.62, "Vzz_axis": "at 89° to its shortest bond (to Pd)"}}}, "structure": {"cell": {"a": 15.85, "b": 4.143, "c": 11.399, "beta": 127.7}, "sites": [["La", "2a", 0, 0, 0], ["La", "4i", 0.0991, 0, 0.4198], ["La", "4i", 0.1975, 0, 0.8263], ["Pd", "2d", 0, 0.5, 0.5], ["Pd", "4i", 0.2818, 0, 0.3408], ["Pd", "4i", 0.4227, 0, 0.1355], ["Au", "4i", 0.3602, 0, 0.7434]], "relaxed_in": "r²SCAN", "starting_structure": "a calculated one from the Alexandria database"}, "ground_state": {"method": "r²SCAN", "program": "dft", "energy_above_hull_meV_per_atom": 47, "magnetic_order": "none"}, "notes_on_the_results": {"notes": ["The parameters are for atoms at rest. Velocities are for the γ ray of 77.3 keV. The splitting has the sign of eQVzz, for the ground level's tabulated quadrupole moment Q of +547 mb (Stone, IAEA, INDC(NDS)-0833, 2021).", "At Au the isomer shift comes out as +6.81 mm/s.", "By Löwdin's projections in the DFT code, Au's d orbitals hold 9.60 electrons, and dxy + dx²−y² − (dxz + dyz)/2 − dz² is 0.00, with z along the axis of Vzz. These counts move charge from anions to cations, so they compare only between sites with like neighbours, and to about 0.03 electron. A positive imbalance makes Vzz more positive, but uneven p orbitals, which aren't counted, often outweigh it.", "The isomer shift is against a source in Pt, from the density at the nucleus by a straight line that is fitted to the measured shifts of 12 sites. It misses those by nearly a fifth of their range, so the shift isn't given as a value."]}, "run_times": {"this_property": ["r²SCAN single point with electric field gradients (12 atoms, 675 k-points): 54 s on 16 vCPUs (Intel Xeon).", "r²SCAN single point with electric field gradients on a coarser k-mesh as a check (12 atoms, 320 k-points): 2.3 min on 4 vCPUs (Intel Xeon).", "r²SCAN single point (12 atoms, 320 k-points): 25 s on 16 vCPUs (AMD EPYC).", "Together these used 30 vCPU-minutes."]}}